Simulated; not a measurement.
{"film": "amorphous In–Si–Zn oxide (In:Si:Zn = 3:1:2)", "defect": "one H in an oxygen vacancy", "series": "Single H atoms in oxygen vacancies in amorphous In–Si–Zn oxide (In:Si:Zn = 3:1:2), from site to site", "method": "Plane-wave PAW DFT in our DFT code, at the one k-point (¼, ¼, ¼) and at the film's own fixed lattice. r²SCAN found the structures, with the middle of a smooth cutoff at 330 eV in the searches and then at 540 eV. HSE06, DD-PBE0 and HISS are single points at those structures, at 510 eV. DD-PBE0 has 1/ε∞ = 0.282 of exact exchange, by the film's calculated ε∞, and HISS is a double range-separated hybrid. An even number of electrons was relaxed without spin, and then tested for a lower magnetic state in r²SCAN, but in the hybrids only at saddles with a narrow gap. \"HSE06, relaxed\" is no single point, but has each structure converged again in HSE06. At each charge DFT relaxed starting structures about the site, and for a full shell that stayed there a learned potential proposed more. The lowest form at the site was taken, which needn't be the lowest in the cell. Where hops were searched, it then settled, step by step, into any lower minimum that it reaches with its electrons kept, either over less than 0.2 eV or, if that minimum is no hop away, by a way no higher than its lowest hop. Values are for the settled form unless they say otherwise. Only forms with the H on metal were searched, and a hydroxyl beside trapped electrons may lie lower, as one did by 1.1 eV in r²SCAN in a cell of amorphous SnO₂. Further electrons count as the defect's if a metal within 4.2 Å of the H has a good share of them, so their trap may be a new bond beside it. Some starts at −1 moved metals, an O or the H by 1 to 3 Å to make room for one, and how fast such a form arises is unknown. The learned potential followed up only the first round of those starts, and only where that gave a new or lower form. A formation energy has the Fermi level at the conduction edge, counts O from ½O₂ and H from ½H₂ at rest, and has Kumagai and Oba's correction for a charge's images. A level (q/q′) is the Fermi level at which those charges tie. Levels are counted from the same method's conduction edge in the perfect cell, with its atoms at rest, so a negative one is in the gap and a positive one in the band. That edge is at Γ, from a 2×2×2 mesh. Electrons that spread over more than a quarter of the atoms are the band's, and give no value. Atoms' shares and charges, lengths and harmonic wavenumbers are r²SCAN's. A free energy adds the ideal gas and three modes for each atom that comes or goes, and no other change in the film's vibrations or edges. To see whether the glass itself had relaxed, each full shell's form was undone, with any missing O put back in the best of up to 25 holes. A form one hop away wasn't, and may include such a gain. It's the end of one of the lowest few hops, and others may end lower. A metal counts as bonded to O and to H within 2.65 and 2.45 Å for In, 2.15 and 1.95 Å for Si and 2.5 and 2.25 Å for Zn. A bond to O is broken or made if it passes that by 0.15 Å on both sides. Coordinates are in Å from the O, the vacant site, the H or the middle of two H.", "film's_making": "The film is modelled by 6 cubic and periodic cells of 145 atoms, with no surface and no hydrogen of their own. They're fully oxidised (In at +3, Si at +4, Zn at +2), so no cation dopes them, and they have no carriers. A learned potential cooled each from a melt, at 30 K/ps from 1,900 to 700 K, at no pressure. Its cations began mixed at random, and cells so small can't show whether they would separate. r²SCAN relaxed the cells to zero pressure, though a cube keeps a shear stress, mostly of 1 to 2 GPa, and aged them: it put a vacancy (neutral, and +2) or a proton at each O, or a hydride beside each metal atom, relaxed, undid that and relaxed again, and kept forms that were over 0.04 eV lower with no O–O or metal–metal bond. A wider search can still find lower ones. A sputtered or ALD film isn't made so, and its structure may differ.", "known_errors": "A random sample of defects was repeated, across some tens of amorphous oxides of In or Sn with various other cations. At the same structures, 34 r²SCAN levels differed in VASP by 0.03 eV, and 70 formation energies by 0.05 (root mean squares; 2 and 4% of the gap). From each method's conduction edge, 136 levels lay on average 0.53 eV higher in r²SCAN than in the RPA with G₀W₀'s edge, and 0.38 higher in HSE06 (20 and 14% of G₀W₀'s gap). DD-PBE0's and HISS's differed from the RPA's by 2 and 4% of it (root mean squares), though their gaps are 19 and 23% wider. None of those was a one-electron level, or that of a hydroxyl's own search. The following tests are of the same methods in amorphous In–Ga–Zn oxides, and not in this film. At 34 sites r²SCAN's search was repeated with twice the effort and another seed. Of their 60 forms, 49 kept their energy within 0.05 eV. Seven came out lower, by up to 0.4 eV (about 30% of r²SCAN's gap), and four higher, by up to 0.75. Forms in five compositions were relaxed again in cells eight times as large, in r²SCAN at the lower cutoff and with no new search. Some bare vacancies then gave their electrons to the band, and fell by 0.4 to 1.5 eV (30% of r²SCAN's gap or more), so the small cell can hold forms that a film wouldn't. They were all three neutral ones whose filled level lay within 0.3 eV of the conduction edge, three of 13 from there to 0.7, and seven of nine at +1 within 0.6, but none of 13 deeper forms. With electrons kept at the defect, 39 levels moved by 0.05 eV (root mean square; 4% of that gap), and 81 formation energies by 0.06, but 20 others, in which more than five atoms move over 0.5 Å, by 0.18 (15%). Those tests were made before starts that rearrange the film were added at −1. With about twice the starts, that form's energy then stayed within 0.05 eV at 11 of 16 sites, fell at two, by up to 0.7 eV (about half of r²SCAN's gap), and rose at three, by up to 0.5. In cells eight times as large, 20 forms with two electrons trapped beside one H were relaxed again too. Five of the nine whose filled level lay over r²SCAN's conduction edge or within 0.3 eV of it gave them to the band, but none of 11 deeper ones. With their electrons kept, their levels moved by 0.05 eV (root mean square; 3% of r²SCAN's gap).", "lab_check": "Nothing that this method gives for defects in this film has been checked against measurements. Against six measured amorphous oxides with Sn or Mg, HSE06's gaps were on average 31% too narrow, and HISS's and DD-PBE0's 12 and 15% off (root mean squares). What follows is of the same method in oxides of In, Ga and Zn alone. We found no measured thermodynamic level or formation energy of this defect in an amorphous film, so those and their trends with composition are unchecked. In crystalline ZnO, r²SCAN makes H on an O site a shallow donor, as is observed. Five of hydrogen's harmonic wavenumbers in crystalline ZnO and In₂O₃ were 5.3% from measured ones in r²SCAN (root mean square, with the stretches' anharmonicity taken out), which just misses our bar of 5%. This defect's two were 8% low and 5% high. HSE06's gap of amorphous InGaZnO₄ is 21% under measured ones, and DD-PBE0's and HISS's are 8 to 9% over.", "cell": {"atoms": "In30 Si10 Zn20 O85", "side_Å": 12.19, "film's_density_g/cm³": 5.81}, "site": "cell 4, site 87 (In4), an O that was chosen at random, apart from its cell's others, but its defect then led to a lower form of the cell, in which it needn't be a typical one", "that_O_in_the_perfect_film": {"its_metals_(and_how_many_O_each_has)": "In at 2.08 Å (5 O), In at 2.15 Å (6 O), In at 2.20 Å (6 O), In at 2.50 Å (6 O)", "Bader_charge_e": -1.28, "electron's_potential_energy_over_the_mean_at_O_eV": -0.17, "atoms_within_3.5_Å_xyz": "O 0.00 0.00 0.00; In 0.80 1.56 -1.13; In 1.82 -1.13 0.22; In -1.55 0.04 1.56; In -0.90 -2.03 -1.13; O -1.83 -1.90 0.71; O 1.72 -0.03 -2.21; O 0.83 -1.98 1.97; O 1.00 -2.71 -0.97; O -0.94 2.05 -2.17; O -0.66 1.65 2.63; O -2.93 1.41 0.17; O 3.23 0.66 -0.18"}, "cell's_gap_eV": {"r²SCAN": 1.38, "HSE06": 2.44, "DD-PBE0": 3.45, "HISS": 3.34, "HSE06, relaxed": 2.52}, "calculated_static_permittivity_in_the_correction": 13.3, "charges": [{"charge": "+1", "starting_structures": "29, of which 1 went to another place or bonding", "hydrogen_is": "H on metal", "hydrogen": [{"nearest_O_Å": 2.671, "its_metals": "In at 1.88 Å (5 O), In at 2.05 Å (6 O)", "Bader_charge_e": -0.47}], "from_the_chosen_site_Å": 0.56, "film's_change": {"furthest_move": "O by 0.30 Å"}, "atoms_within_3.5_Å_xyz": "H 0.00 0.00 0.00; In 0.49 1.29 -1.28; In 1.46 -1.43 -0.13; In -2.06 -0.22 1.35; O 1.16 -0.41 -2.37; O 0.45 -2.15 1.63; O -0.97 1.32 2.23; O 2.82 0.35 -0.46; O -2.06 -2.00 0.25; O -1.31 1.69 -2.26; O 0.87 2.99 0.26; In -1.33 -2.50 -1.63; O 0.59 -3.03 -1.23; O 2.55 -0.98 2.06", "H's_wavenumbers_cm⁻¹": [1316, 912, 607], "formation_energy_eV": {"r²SCAN": 3.42, "HSE06": 3.39, "DD-PBE0": 3.84, "HISS": 3.96, "HSE06, relaxed": 3.42}, "of_which_the_images'_correction_in_r²SCAN_eV": 0.11, "to_add_for_a_free_energy_eV": {"for its O, against 0.2 bar of O₂": {"100 °C": -0.38}, "for its H, against 0.05 bar of H₂": {"100 °C": 0.29, "250 °C": 0.41}, "note": "Those two gases can't be in equilibrium together. In H₂, water sets a far lower potential for O, which wasn't calculated."}}, {"charge": "0", "starting_structures": "9, of which 9 gave electrons to the conduction band", "no_form": "r²SCAN found none here, and the hybrids weren't tried."}, {"charge": "−1", "starting_structures": "75, of which 38 gave electrons to the conduction band, 3 went to another place or bonding and 7 trapped their charge elsewhere in the film", "hydrogen_is": "H on metal", "hydrogen": [{"nearest_O_Å": 2.569, "its_metals": "In at 1.75 Å (3 O), In at 2.37 Å (5 O)", "Bader_charge_e": -0.41}], "trapped_electrons": {"of_the_highest_filled_level": "In with 4 O has 21% (and gains 0.69 e), In with 4 O has 14% (and gains 0.46 e)", "closest_of_those_metals": "In–In at 2.77 Å, against 3.17 in the perfect film"}, "from_the_chosen_site_Å": 1.08, "film's_change": {"furthest_move": "O by 1.30 Å", "move_over_0.5_Å": "3 O", "bonds_broken": "2 In–O", "bonds_made": "1 In–O and 1 Zn–O"}, "atoms_within_3.5_Å_xyz": "H 0.00 0.00 0.00; In 0.70 0.58 -1.49; In -1.51 -0.99 1.53; O -0.52 0.61 2.44; O 1.35 2.44 0.34; In 1.75 -2.21 -0.35; O -2.86 0.32 -0.01; Zn -0.12 2.36 1.72; O -0.97 0.91 -2.71; O 1.51 -1.07 -2.50; O 3.24 -0.49 -0.33; O -1.56 -2.86 0.59; O 1.07 -2.59 1.85", "H's_wavenumbers_cm⁻¹": [1629, 586, 479], "trapped_electrons'_Kohn–Sham_level_eV": {"r²SCAN": -0.29, "HSE06": -0.88, "DD-PBE0": -1.77, "HISS": -1.38, "HSE06, relaxed": -0.96}, "formation_energy_eV": {"r²SCAN": 4.77, "HSE06": 4.4, "DD-PBE0": 4.05, "HISS": 4.51, "HSE06, relaxed": 4.34}, "of_which_the_images'_correction_in_r²SCAN_eV": 0.03, "to_add_for_a_free_energy_eV": {"for its O, against 0.2 bar of O₂": {"100 °C": -0.38}, "for its H, against 0.05 bar of H₂": {"100 °C": 0.28}, "note": "Those two gases can't be in equilibrium together. In H₂, water sets a far lower potential for O, which wasn't calculated."}}], "level_(+1/−1)_from_the_conduction_edge_eV": {"r²SCAN": 0.67, "HSE06": 0.5, "DD-PBE0": 0.1, "HISS": 0.27, "HSE06, relaxed": 0.46}, "stable_charge_at_the_conduction_edge,_before_any_hop": {"r²SCAN": "+1", "HSE06": "+1", "DD-PBE0": "+1", "HISS": "+1", "HSE06, relaxed": "+1"}, "those_methods_agree_on_it": true, "notes": ["Adding this defect and undoing it lowered the cell by 0.28 eV in r²SCAN, so the search began again from the lower cell, in which the chosen O may have moved, and all values are counted from that.", "At charge −1, in r²SCAN, the highest filled level lies over the conduction edge or within 0.3 eV of it, so in a larger cell the band may take its electrons.", "At charge −1, a start whose charge was trapped further off, and so doesn't count as this defect's, lay 0.2 eV lower in the search."], "note_on_the_runs": "A run of rough relaxations has up to four, with the time of all and the steps of the longest.", "run_times": ["rough r²SCAN relaxations of a search, in our DFT code, 92 runs (145 atoms): 64 to 1,769 s each on 4 vCPUs (AMD EPYC, Intel Xeon).", "relaxations with a learned potential, and not DFT, 4 runs (145 atoms): 3 to 11 s each on one shared H100.", "r²SCAN relaxation and single point, in our DFT code, 4 runs (145 atoms): 175 to 254 s each on 8 vCPUs (AMD EPYC, Intel Xeon).", "single points in HSE06, DD-PBE0, HISS, with the search for lower states, in our DFT code, 3 runs (145 atoms): 34 to 82 s each on one H100.", "HSE06 relaxation and single point, in our DFT code, 3 runs (145 atoms): 24 to 31 s each on one H100.", "r²SCAN force constants by finite differences, in our DFT code, 3 runs (145 atoms): 113 to 227 s each on 8 vCPUs (AMD EPYC, Intel Xeon).", "the molecule O₂ in each method, in our DFT code (2 atoms): 42 s on one H200.", "the molecule H₂ in each method, in our DFT code (2 atoms): 59 s on one H200.", "single points in r²SCAN, HSE06, DD-PBE0, HISS, with the search for lower states, in our DFT code (145 atoms): 99 s on one H100.", "single points in HSE06, with the search for lower states, in our DFT code (145 atoms): 32 s on one H100."]}